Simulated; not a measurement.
{"film": "amorphous SiBCN with 8% H", "gas": "CH₄", "method": "Plane-wave PAW DFT in VASP 6.6.1, at Γ, in fixed periodic cells with one neutral molecule or atom of the gas. The learned potential PET-MAD-S 1.6, with D3, proposed the sites and paths, and chose the optimiser's steps. Any structure here was then relaxed on r²SCAN+rVV10's own forces, with a cutoff of 400 eV and VASP's standard PAW datasets for most non-metals. Those settings also gave the vibrations, and leave multiple bonds such as N₂'s about 1% too long. Energies are single points at those structures, with more accurate datasets and a cutoff of 600 eV, in r²SCAN+rVV10, rev-vdW-DF2, PBE0-D3(BJ) and r²SCAN. The last lacks long-range dispersion, and any of them may prefer another site or path than the first's. Spin is assumed to be absent. Energies have no zero-point or thermal term, unless they say so.", "cells": "The film is modelled by 5 periodic cells, with no surface, which were chosen from 12 for a low energy and a wide gap. Each was built from chosen groups, with no dangling bond, by Wooten, Winer and Weaire's bond switching on our own rough springs, at a chosen 2.3 g/cm³, so its chemistry is assumed, and a deposited film has more defects. The learned potential PET-MAD-S 1.6 then relaxed each, with or without a brief anneal, and kept whichever of 20 or more local disturbances lowered it, and r²SCAN+rVV10 relaxed it to zero stress. Relaxing them broke a few bonds in four of the five, so their gaps may be those of defects. This case tried 5 of them, with their atoms relaxed again in VASP.", "check_against_measurements": "This case has no verdict of its own. r²SCAN+rVV10's medians, with zero-point energy, were compared with measurements by marks that were set beforehand. For He, Ne, H₂, O₂, Ar and N₂ in plain, melt-quenched amorphous SiO₂ they're 0.07 eV from silica glass's heats of solution on average, and five bind too strongly. That passes the mark of 0.1 eV, but is 64% of their mean size, so it shows little more than that they're small. SiO₂ of ordinary density that was built by bond switching does the same.", "known_errors": "These are in r²SCAN+rVV10, with percentages of the values' mean size. A case's cells scatter by 0.12 eV (33%) on average, as a standard deviation, so a median of five is itself rough. In cells of 22 films, nearly all of light elements, eight k-points, relaxing at the final settings, or single points in a second code (our DFT code) each moved the value by at most 0.006 eV (under 2%) on average, as did eight copies of the cell with one molecule, in the learned potential. A harder search from another seed found a site more than 0.05 eV lower in 1 of 30 cells, by 0.38 eV (57% of that one).", "film_alone": {"atoms_in_a_cell": {"Si": 28, "B": 24, "N": 54, "C": 8, "H": 10}, "density_g_per_cm3": 2.39, "median_gap_at_Γ_eV": {"r²SCAN+rVV10": 2.67, "rev-vdW-DF2": 2.27, "PBE0-D3(BJ)": 4.09, "r²SCAN": 2.69}}, "definitions": "A cell's energy of solution is that of moving one molecule or atom from the vacuum to the lowest site found in that cell, and is negative where it binds. The gas has to stay whole, with no new covalent bond, though it may bind to a metal's ion, and H₂O, NH₃, HF and H₂ to any cation. The potential relaxed it from dozens of starts in each cell, and r²SCAN+rVV10 from the lowest few of those. A real film also has rare sites that cells so small lack, which could hold the first of a gas more tightly. The gas's vibrations are harmonic, with the film held. One whose force constant is negative or under 0.05 eV/Å² is listed as soft, and is raised to that wherever it's used. The film's strain energy is that of its atoms as they stand, with the gas taken away, minus the relaxed film's. Two of the film's atoms count as bonded up to 0.33 Å beyond their covalent radii's sum, but not a metal to a metal, Si or Ge, nor two cations that only share an edge. A bond is listed as broken or made only if their distance also changes by more than 0.5 Å.", "cells_with_a_value": 5, "doubts": ["Some of these results are doubtful; see the notes after them."], "free_gas_in_r²SCAN+rVV10": {"bonds_Å": [1.09, 1.09, 1.09, 1.09], "wavenumbers_per_cm": [1320, 1320, 1320, 1560, 1560, 3020, 3140, 3140, 3150]}, "median_energy_of_solution_eV": {"r²SCAN+rVV10": -0.4, "rev-vdW-DF2": -0.39, "PBE0-D3(BJ)": -0.41, "r²SCAN": -0.1}, "methods_with_dispersion_agree": {"on_the_sign": true, "spread_eV": 0.02, "as_a_percent_of_r²SCAN+rVV10's": 5}, "r²SCAN+rVV10's_median_with_the_gas's_zero-point_energy_eV": -0.36, "by_cell": {"cell 1": {"energy_above_the_free_gas_eV": {"r²SCAN+rVV10": -0.34, "rev-vdW-DF2": -0.31, "PBE0-D3(BJ)": -0.35, "r²SCAN": 0.0}, "r²SCAN+rVV10": {"zero-point_energy_above_the_free_gas's_eV": 0.06, "gas's_wavenumbers_per_cm": [110, 140, 150, 170, 210, 290, 1290, 1300, 1310, 1520, 1520, 3010, 3110, 3130, 3160], "gas's_bonds_Å": [1.088, 1.092, 1.093, 1.093], "nearest_contacts_Å": "H···B 2.61, H···H 2.70, H···N 2.71, H···N 2.71, H···H 2.76, H···B 2.79", "gas's_Bader_charge": -0.01, "from_its_centre_to_the_untouched_film's_nearest_atom_Å": 3.06, "film's_largest_move_Å": "B 0.76", "film's_strain_energy_eV": 0.01, "film's_bonds_changed": {"made": {"B–N": 1}}, "gas's_atoms_from_its_centre_Å": "C 0.00 0.00 0.00; H -0.54 0.67 0.68; H 1.05 -0.02 0.27; H -0.10 0.36 -1.02; H -0.41 -1.01 0.05", "film's_atoms_within_4_Å_of_that_centre": "H -0.18 -1.29 2.78; N 0.78 -0.99 2.96; N 1.91 2.54 0.56; N -2.56 0.15 -2.15; B 1.86 1.11 -2.57; N 1.99 -2.07 -1.76; B -1.92 -1.13 -2.53; B 1.81 -1.78 2.31; H 0.30 -3.01 1.72; N -3.30 -1.20 0.13; N 2.96 0.93 -1.67; N 1.30 -2.98 1.55; Si -3.58 0.21 -0.82; B -2.82 -2.44 -0.49; N -2.25 -2.42 -1.81; N 1.27 2.45 -2.60; B 2.10 2.48 2.00; Si -0.40 3.01 -2.33; N -0.92 -1.18 -3.53; N -3.47 1.65 0.21; B 3.05 -2.29 -0.74; Si 3.16 2.20 -0.59; B 2.35 -1.20 -2.93"}}, "cell 2": {"energy_above_the_free_gas_eV": {"r²SCAN+rVV10": -0.41, "rev-vdW-DF2": -0.39, "PBE0-D3(BJ)": -0.42, "r²SCAN": -0.1}, "r²SCAN+rVV10": {"zero-point_energy_above_the_free_gas's_eV": 0.05, "gas's_wavenumbers_per_cm": [110, 130, 130, 150, 180, 280, 1310, 1310, 1320, 1540, 1540, 2980, 3100, 3110, 3120], "gas's_bonds_Å": [1.093, 1.094, 1.094, 1.095], "nearest_contacts_Å": "H···H 2.20, H···H 2.21, H···H 2.70, H···N 2.71, H···N 2.90, H···B 2.91", "gas's_Bader_charge": -0.02, "from_its_centre_to_the_untouched_film's_nearest_atom_Å": 2.42, "film's_largest_move_Å": "H 0.07", "film's_strain_energy_eV": 0.0, "film's_bonds_changed": "none", "gas's_atoms_from_its_centre_Å": "C 0.00 0.00 0.00; H 0.96 -0.49 -0.21; H -0.15 0.83 -0.70; H -0.01 0.39 1.02; H -0.81 -0.73 -0.08", "film's_atoms_within_4_Å_of_that_centre": "H -0.25 -0.98 -2.21; H 1.97 1.33 0.80; H -2.83 0.93 -0.97; N -3.14 1.17 -0.02; N 2.99 1.40 0.84; N 1.75 -1.91 2.24; N -0.23 -1.50 -3.08; N -1.92 -2.83 1.23; B 2.13 -0.70 2.96; B -2.74 2.51 0.35; N 0.74 2.09 -3.16; H 1.21 -3.69 0.41; C -1.32 -0.85 3.58; B 0.79 -3.03 2.40; B -2.51 -0.05 3.09; B -0.07 3.10 -2.51"}}, "cell 3": {"energy_above_the_free_gas_eV": {"r²SCAN+rVV10": -0.45, "rev-vdW-DF2": -0.47, "PBE0-D3(BJ)": -0.46, "r²SCAN": -0.15}, "r²SCAN+rVV10": {"zero-point_energy_above_the_free_gas's_eV": 0.02, "gas's_wavenumbers_per_cm": ["soft", "soft", "soft", 120, 130, 150, 1300, 1310, 1310, 1540, 1540, 2980, 3100, 3110, 3110], "gas's_bonds_Å": [1.093, 1.094, 1.095, 1.095], "nearest_contacts_Å": "H···H 2.58, H···N 2.74, H···H 2.75, H···N 2.84, H···H 2.85, H···H 2.88", "gas's_Bader_charge": -0.01, "from_its_centre_to_the_untouched_film's_nearest_atom_Å": 3.09, "film's_largest_move_Å": "H 0.02", "film's_strain_energy_eV": 0.0, "film's_bonds_changed": "none", "gas's_atoms_from_its_centre_Å": "C 0.00 0.00 0.00; H -0.74 0.61 0.52; H 0.47 -0.68 0.71; H 0.77 0.63 -0.45; H -0.50 -0.58 -0.79", "film's_atoms_within_4_Å_of_that_centre": "H -0.43 2.17 -2.12; H -2.40 -2.19 0.36; H -0.29 3.41 0.23; H 1.12 -3.35 -0.54; H 0.12 -0.19 -3.57; H 0.46 0.85 3.51; N -2.12 -2.78 1.15; B 3.34 -1.77 -0.38; N 2.85 -2.38 0.86; N -2.62 2.44 1.35; H 2.10 -3.05 0.96; B -2.01 -2.18 2.47; N -1.07 2.96 -2.24; N 3.40 0.13 1.88; N 2.55 1.73 -2.37; N 3.00 -1.82 -1.79; N -2.64 -0.98 2.84"}}, "cell 4": {"energy_above_the_free_gas_eV": {"r²SCAN+rVV10": -0.11, "rev-vdW-DF2": -0.02, "PBE0-D3(BJ)": -0.16, "r²SCAN": 0.25}, "r²SCAN+rVV10": {"zero-point_energy_above_the_free_gas's_eV": 0.09, "gas's_wavenumbers_per_cm": [130, 190, 200, 290, 330, 330, 1300, 1310, 1340, 1530, 1550, 3020, 3130, 3150, 3190], "gas's_bonds_Å": [1.086, 1.09, 1.09, 1.091], "nearest_contacts_Å": "H···H 2.04, H···N 2.33, H···H 2.38, H···N 2.42, H···H 2.45, H···N 2.59", "gas's_Bader_charge": -0.02, "from_its_centre_to_the_untouched_film's_nearest_atom_Å": 2.61, "film's_largest_move_Å": "N 1.24", "film's_strain_energy_eV": 0.03, "film's_bonds_changed": {"broken": {"Si–N": 1, "Si–C": 1, "B–C": 1}, "made": {"Si–C": 1, "Si–N": 1}}, "gas's_atoms_from_its_centre_Å": "C 0.00 0.00 0.00; H 0.49 -0.88 -0.42; H -0.84 0.31 -0.63; H 0.74 0.79 0.04; H -0.36 -0.24 1.00", "film's_atoms_within_4_Å_of_that_centre": "H -1.68 -1.89 -0.33; H 0.79 1.56 1.93; N 0.65 0.75 -2.82; H 1.17 0.01 2.89; N -0.25 2.73 -1.51; N -1.05 -1.99 2.37; N 0.96 -2.96 1.04; B -2.00 2.40 1.03; Si 0.66 -2.12 2.47; H 3.20 -0.45 -0.83; B 0.73 2.17 -2.43; N -1.59 -2.90 -0.47; N 0.52 1.59 2.91; N 1.73 -0.87 2.75; B -0.74 0.41 -3.35; N -2.02 0.91 -2.65; Si 0.04 -3.51 -0.30; N -2.37 1.56 2.10; N -0.81 3.25 1.14; N 3.20 0.33 -1.49; H -0.91 -2.38 -2.49; Si 0.26 3.67 -0.18; Si -1.15 1.36 3.26; Si 2.26 -0.01 -3.02; B -2.07 -1.22 2.94; N 1.18 -3.29 -1.62; B 1.07 -2.46 -2.82; N -2.92 2.57 -0.06; Si -1.64 2.62 -2.48; N 1.97 3.43 -0.35"}}, "cell 5": {"energy_above_the_free_gas_eV": {"r²SCAN+rVV10": -0.4, "rev-vdW-DF2": -0.4, "PBE0-D3(BJ)": -0.41, "r²SCAN": -0.14}, "r²SCAN+rVV10": {"zero-point_energy_above_the_free_gas's_eV": 0.03, "gas's_wavenumbers_per_cm": ["soft", "soft", "soft", 110, 140, 180, 1300, 1310, 1320, 1540, 1550, 2990, 3100, 3110, 3120], "gas's_bonds_Å": [1.092, 1.094, 1.094, 1.095], "nearest_contacts_Å": "H···H 2.43, H···H 2.50, H···N 2.81, H···H 2.82, H···N 3.03, H···N 3.03", "gas's_Bader_charge": -0.01, "from_its_centre_to_the_untouched_film's_nearest_atom_Å": 2.84, "film's_largest_move_Å": "H 0.03", "film's_strain_energy_eV": 0.0, "film's_bonds_changed": "none", "gas's_atoms_from_its_centre_Å": "C 0.00 0.00 0.00; H -0.11 0.04 1.09; H -0.77 -0.66 -0.41; H 0.99 -0.38 -0.26; H -0.13 1.00 -0.42", "film's_atoms_within_4_Å_of_that_centre": "H 1.39 2.24 1.02; H 2.07 1.44 -1.60; B 0.37 -1.09 -3.38; N 1.51 -0.20 -3.24; H -1.20 0.33 -3.48; N 1.73 3.19 0.97; H -1.59 1.12 3.23; N -0.98 -0.65 -3.60; H -3.61 0.32 -1.11; N -2.47 0.99 2.73; N -2.33 -2.45 -1.91; N 2.36 2.12 -2.30"}}}, "notes_on_the_results": {"doubts": ["The gas broke up or bonded to the film in 66 of the learned potential's 864 relaxations to a site. Those runs are left out. Many starts force it into tight places, so that share isn't a likelihood. Such a reaction could hold it more tightly, or carry it through in another form.", "At cell 1's lowest site, the film has settled 0.04 eV below its first form, even with the gas taken out, so that energy counts from the settled film.", "At cell 4's lowest site, the film has settled 0.12 eV below its first form, even with the gas taken out, so that energy counts from the settled film."]}, "run_times": ["r²SCAN+rVV10 relaxation and vibrations of the free gas, in VASP (5 atoms): 632 s on 16 vCPUs (Intel Xeon).", "single points in r²SCAN+rVV10, then rev-vdW-DF2, then r²SCAN, then PBE0-D3(BJ), in VASP, 18 runs (5 to 129 atoms): 166 to 1,861 s each on 16 vCPUs (AMD EPYC, Intel Xeon).", "r²SCAN+rVV10 relaxation of the film alone, in VASP, 12 runs (124 atoms): 172 to 467 s each on 16 vCPUs (AMD EPYC, Intel Xeon).", "the search for sites and paths with the learned potential PET-MAD-S 1.6, 5 runs (129 atoms): 2,838 to 4,436 s each on 16 vCPUs (AMD EPYC, Intel Xeon).", "r²SCAN+rVV10 relaxation of the gas at a site, in VASP, 13 runs (129 atoms): 150 to 390 s each on 16 vCPUs (AMD EPYC, Intel Xeon).", "r²SCAN+rVV10 search for the saddle at a top, in VASP, 16 runs (129 atoms): 288 to 1,078 s each on 16 vCPUs (AMD EPYC, Intel Xeon).", "r²SCAN+rVV10 relaxations from both sides of the highest top, in VASP, 5 runs (129 atoms): 1,260 to 2,464 s each on 16 vCPUs (AMD EPYC).", "single points in r²SCAN+rVV10, in VASP, 10 runs (124 atoms): 151 to 312 s each on 16 vCPUs (AMD EPYC, Intel Xeon).", "r²SCAN+rVV10 vibrations of the gas in the held film, in VASP, 10 runs (129 atoms): 1,186 to 1,670 s each on 16 vCPUs (AMD EPYC, Intel Xeon)."]}